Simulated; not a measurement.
{"formula": "BaAuCrTe3", "space_group": "P2_1/m", "property": "electric field gradients and quadrupole couplings", "method": {"name": "r²SCAN+rVV10", "program": "dft", "known_error": "These runs use the DFT code's usual PAW data, as the ground state did."}, "notes": ["The gradients are for atoms at rest. Vzz is the tensor's principal value of largest size. A coupling is the size of eQVzz/h, for the isotope's tabulated quadrupole moment Q (Stone, IAEA, INDC(NDS)-0833, 2021). A site's number counts its element's sites in the structure's order.", "Spin–orbit coupling is left out, which can move the gradients at and beside Au and Te. In our tests it moved some heavy elements' by next to nothing, and Bi's in Bi₂Se₃ by over half.", "The gradients are those of the magnetic state, whose order, uneven filling of the orbitals or slight distortion can give a site a gradient or an asymmetry that the structure's symmetry forbids. Where it makes a site's atoms differ, the largest is given. An NQR line leaves out the hyperfine field of that order, which would split it.", "The remaining notes are on the crystal's structure and ground state.", "r²SCAN+rVV10 can choose the wrong magnetic order, or give one to a crystal that really has none."], "caution": "Some of these results are doubtful; see the notes after them.", "values": {"sites": {"Ba": {"Vzz_1e21_V_per_m2": 3.8, "asymmetry": 0.5, "isotope": "137Ba", "quadrupole_coupling_size_MHz": 21.7, "highest_NQR_line_MHz": 11.3}, "Au": {"Vzz_1e21_V_per_m2": 6.07, "asymmetry": 0.21, "Vzz_axis": "at 89° to its shortest bond (to Te)", "isotope": "197Au", "quadrupole_coupling_size_MHz": 80.3, "highest_NQR_line_MHz": 40.5}, "Cr": {"Vzz_1e21_V_per_m2": -0.99, "asymmetry": 0.6, "isotope": "53Cr", "quadrupole_coupling_size_MHz": 3.61, "highest_NQR_line_MHz": 1.91}, "Te1": {"Vzz_1e21_V_per_m2": -7.58, "asymmetry": 1.0}, "Te2": {"Vzz_1e21_V_per_m2": -7.08, "asymmetry": 0.34}, "Te3": {"Vzz_1e21_V_per_m2": 29.3, "asymmetry": 0.08}}}, "structure": {"cell": {"a": 8.32, "b": 4.314, "c": 9.937, "beta": 104.52}, "sites": [["Ba", "2e", 0.2059, 0.25, 0.2767], ["Au", "2e", 0.0689, 0.25, 0.5876], ["Cr", "2e", 0.6671, 0.25, 0.147], ["Te", "2e", 0.1197, 0.25, 0.8751], ["Te", "2e", 0.5507, 0.25, 0.8644], ["Te", "2e", 0.7158, 0.25, 0.4375]], "relaxed_in": "r²SCAN+rVV10", "starting_structure": "a calculated one from the Open Quantum Materials Database"}, "ground_state": {"method": "r²SCAN+rVV10", "program": "dft", "energy_above_hull_meV_per_atom": 58, "magnetic_order": "antiferromagnetic", "kind_of_order_is_decided_in_this_method": false}, "notes_on_the_results": {"notes": ["By Löwdin's projections in the DFT code, Au's d orbitals hold 9.76 electrons, and dxy + dx²−y² − (dxz + dyz)/2 − dz² is +0.02, with z along the axis of Vzz. These counts move charge from anions to cations, so they compare only between sites with like neighbours, and to about 0.03 electron. A positive imbalance makes Vzz more positive, but uneven p orbitals, which aren't counted, often outweigh it.", "The gradient at Au is less sure than the known error says. Those of linear gold(I) were 11 to 38% too small, and those of square-planar gold(III) up to 1.9 mm/s off, most of all where the measured one is near zero.", "Where the asymmetry is near 1, Vzz's sign and axis say little.", "The remaining notes are on the crystal's structure and ground state.", "The magnetic order is undecided, since the lowest states are too close to rank with confidence.", "Calculated moments can open a gap as narrow as this crystal's in one that is really a metal, as r²SCAN's do in TaSe₂, though a real gap may also be wider."]}, "run_times": {"this_property": ["r²SCAN+rVV10 single point with electric field gradients (24 atoms, 270 k-points, spin-polarised): 2.7 min on 16 vCPUs (Intel Xeon).", "r²SCAN+rVV10 single point with electric field gradients on a coarser k-mesh as a check (24 atoms, 140 k-points, spin-polarised): 75 s on 16 vCPUs (Intel Xeon).", "r²SCAN+rVV10 single point (24 atoms, 144 k-points, spin-polarised): 1.9 min on 16 vCPUs (AMD EPYC).", "Together these used 94 vCPU-minutes."]}}